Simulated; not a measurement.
{"film": "hydrogenated amorphous carbon (a-C:H) with 36% H", "guest": "Ga", "charge": "0", "method": "Plane-wave PAW DFT in our DFT code, at Γ, in fixed periodic cells with one added atom of the guest. Many starts were proposed by a learned potential, and r²SCAN found every structure here, with a cutoff of 330 eV, coarse grids and a held total spin. Energies are single points at those structures, with a free spin and the program's search for lower electronic states, in r²SCAN, r²SCAN+rVV10 and PBEsol at 570 eV, and in HSE06 and DD-PBE0 at 510 eV. (The cutoffs are smooth, and the program's warnings quote their upper ends, 10% higher.) Another method may prefer another site, spin or path than r²SCAN's. DD-PBE0 is PBE0 with 1/ε∞ of exact exchange, here 0.27. A full shell with a wide gap was tested for a magnetic state only in r²SCAN. There is no spin–orbit coupling, and no thermal or zero-point term. A cell's highest filled and lowest empty Kohn–Sham levels are given where they lie at the guest, shifted for its images, which can put them outside the gap.", "cells": "The film is modelled by 5 periodic cells, with no surface, which were chosen from 12 for a low energy and a wide gap. Each was built from chosen groups, with no dangling bond, by Wooten, Winer and Weaire's bond switching on our own rough springs, at a chosen 1.75 g/cm³, so its chemistry is assumed, and a deposited film has more defects. The learned potential PET-MAD-S 1.6 then relaxed each, with or without a brief anneal, and kept whichever of 20 or more local disturbances lowered it, and r²SCAN+rVV10 relaxed it to zero stress. This record uses 2 of them.", "check_against_measurements": "This film and charge haven't been checked. In the method's main check, which it missed, singly charged ions' barriers in SiO₂ and As₂Se₃ were about a quarter too low. Six looser comparisons were from 56% too low to 31% too high, and four disputed or doubtful measurements were missed by factors of 2 to 9.", "known_errors": "Cells' barriers scatter by a median 21% of their mean. A missed chain leaves a barrier too high, and a missed site too low. Searched twice as hard from another seed, 11 barriers under 2.8 eV moved by a mean of 7% (37% at worst). Higher ones are usually too high: 11 moved by a mean of 12% (39% at worst), mostly downwards. The RPA, at r²SCAN's structures, differed from 113 full shells' barriers by a mean of 4%, and VASP's r²SCAN from 14 barriers by 1%. In cells four times as large, 9 barriers at charge +1 moved by a mean of 1.4%, and 3 other saddles weren't found again. Real films have rarer and deeper traps, and other defects, than a few small cells do.", "film_alone": {"atoms_in_a_cell": {"C": 96, "H": 54}, "density_g_per_cm3": 1.75, "r²SCAN_permittivity_at_Γ_as_a_median_of_three_cells": {"static": 3.82, "optical": 3.73}, "gap_at_Γ_eV": {"r²SCAN": 2.42, "r²SCAN+rVV10": 2.41, "PBEsol": 2.22, "HSE06": 3.15, "DD-PBE0": 4.03}}, "definitions": "A cell's barrier is the highest top on the lowest chain of hops found that takes the guest from its lowest site to a site at least 10 Å away, and counts from the lowest site. The search, in r²SCAN, pulled the guest from the low sites in many directions, ran elastic bands between some of them, converged the saddles that mattered, and relaxed to both sides of each. The other methods were run only at the first site and r²SCAN's one or two highest tops, so they can miss their own highest. It's that atom's own barrier, with no field and no other defect. The charge is the whole cell's, and the barrier has no correction for its images. The film's strain energy is that of its atoms as they stand, with the guest taken away, over the untouched film. Its lasting change compares the last site with the first, each emptied and relaxed. Two of the film's atoms count as bonded up to 0.33 Å over their covalent radii's sum, unless both are Si, Ge, B or P and they share two or more N, O or C neighbours. A bond is listed as broken or made only if their distance also changes by over 0.5 Å, and a metal's contacts with metals, Si or Ge aren't listed.", "this_charge's_mean_energy_over_the_stablest_at_mid-gap_eV": {"r²SCAN": 0.0, "HSE06": 0.0}, "methods_spread_percent_of_r²SCAN's": 21, "methods_agree_on_the_cells'_order": true, "by_cell": {"cell 1": {"search": "98 pulls and 4 bands met 59 sites and 10 converged saddles, in 4,709 force calls, of which the last 3,909 gained little or nothing.", "r²SCAN": {"lowest_site": {"film's_bonds_changed": {"broken": {"C–H": 1}}, "neighbours_Å": "H 1.55, C 2.02, C 2.03, H 2.09", "guest's_Bader_charge_e": 1.17, "cell's_moment_μB": 1.0, "guest's_Hirshfeld_moment_μB": 0.06, "film's_strain_energy_eV": 5.06}, "highest_top": {"distance_from_the_lowest_site_Å": 9.0, "film's_bonds_changed_since_then": "none", "neighbours_Å": "H 1.62, C 2.26", "guest's_Bader_charge_e": 0.59, "cell's_moment_μB": 1.0, "guest's_Hirshfeld_moment_μB": 0.01, "film's_strain_energy_eV": 3.73}, "hops": [{"top_eV": 0.56, "neighbours_at_the_top_Å": "H 1.57, C 2.00, H 2.06", "next_site_eV": 0.16, "neighbours_there_Å": "H 1.54, C 2.03, C 2.04", "guest_moves_Å": 1.1, "film's_largest_move_Å": 1.5, "lesser_sites_passed": 1}, {"top_eV": 1.17, "neighbours_at_the_top_Å": "H 1.66", "next_site_eV": 0.99, "neighbours_there_Å": "H 1.65", "guest_moves_Å": 3.5, "film's_largest_move_Å": 4.4}, {"top_eV": 1.42, "neighbours_at_the_top_Å": "H 1.64", "next_site_eV": 0.88, "neighbours_there_Å": "H 1.65, C 2.40", "guest_moves_Å": 0.3, "film's_largest_move_Å": 3.1}, {"top_eV": 2.03, "neighbours_at_the_top_Å": "H 1.63, H 2.10", "next_site_eV": 1.69, "neighbours_there_Å": "H 1.63", "guest_moves_Å": 5.2, "film's_largest_move_Å": 4.6, "lesser_sites_passed": 2}, {"neighbours_at_the_top_Å": "H 1.62, C 2.26", "next_site_eV": 0.72, "neighbours_there_Å": "C 2.07", "guest_moves_Å": 5.8, "film's_largest_move_Å": 4.4, "lesser_sites_passed": 2}], "film's_bonds_changed_at_the_end": {"made": {"C–H": 1}}, "lasting_change_in_the_film_eV": 1.73}}, "cell 2": {"search": "7 paths that a learned potential proposed, 345 pulls (22 of them drawing together atoms of the film that had lost a bond) and 18 bands met 134 sites and 46 converged saddles, in 14,776 force calls, of which the last 4,135 gained little or nothing.", "r²SCAN": {"lowest_site": {"film's_bonds_changed": {"broken": {"C–H": 1}, "made": {"C–H": 1, "C–C": 1}}, "neighbours_Å": "C 1.90, C 1.95, C 2.01, H 2.02", "guest's_Bader_charge_e": 1.22, "cell's_moment_μB": 1.0, "guest's_Hirshfeld_moment_μB": 0.15, "film's_strain_energy_eV": 3.03, "atoms_within_3.6_Å_of_the_guest_xyz": "C 1.44 -0.02 1.25; C -0.99 1.68 -0.19; C 0.22 -1.17 -1.62; H -1.52 -1.27 0.40; C 1.42 -0.34 -1.78; H -1.45 0.14 -1.87; H -0.76 2.03 -1.19; H 1.53 1.90 -0.71; H 1.67 -0.99 1.70; H 0.40 -2.22 -1.38; C -1.20 -0.88 -2.19; C 2.63 0.45 0.40; C 1.18 1.00 2.31; H -1.30 -1.58 1.93; H 1.38 0.53 -2.44; C 2.69 -0.47 -0.90; C -2.52 -1.39 -0.05; C -0.50 2.70 0.91; C -2.53 1.50 -0.05; C 2.44 1.89 -0.09; C 0.83 2.45 1.74; H 2.72 -1.50 -0.53; C -2.20 -1.81 -1.49; C -3.26 0.02 -0.06; H -0.17 -3.31 0.94; C 0.20 0.60 3.48; C -1.26 0.85 3.25"}, "highest_top": {"distance_from_the_lowest_site_Å": 1.4, "film's_bonds_changed_since_then": {"broken": {"C–H": 1}, "made": {"C–H": 1}}, "neighbours_Å": "H 1.89, H 1.97, C 2.07, C 2.17", "guest's_Bader_charge_e": 0.85, "cell's_moment_μB": 1.0, "guest's_Hirshfeld_moment_μB": 0.07, "film's_strain_energy_eV": 2.41, "atoms_within_3.6_Å_of_the_guest_xyz": "H 0.98 1.59 0.29; H -0.89 -0.23 1.74; C -2.06 -0.03 -0.28; H 0.25 -2.00 0.78; C 0.78 0.08 -2.02; C -1.74 -0.47 -1.69; H 2.03 0.42 1.36; C 1.86 1.43 0.97; C -0.70 0.44 -2.42; H 1.06 -0.97 -2.12; H -0.84 1.44 -2.01; C 1.80 1.05 -1.92; C -0.54 -2.64 1.29; C -0.51 2.97 -0.33; C -2.72 -1.19 0.67; C -1.80 -2.42 0.51; C -1.52 -0.20 2.65; C -2.78 1.38 -0.28; H 3.17 -0.11 -0.77; H 1.51 2.06 -2.19; H -0.13 3.13 -1.34; C 3.11 0.92 -1.14; C -2.04 2.82 -0.25; C -1.81 1.31 2.74; C 1.61 2.38 2.08; C -2.17 -1.59 -2.32; C 3.07 1.85 0.14"}, "hops": [{"top_eV": 1.54, "neighbours_at_the_top_Å": "H 1.64, C 1.90, C 1.95, C 2.22", "next_site_eV": 0.16, "neighbours_there_Å": "C 2.00, C 2.02, C 2.19", "guest_moves_Å": 0.7, "film's_largest_move_Å": 2.5, "lesser_sites_passed": 1}, {"top_eV": 2.35, "neighbours_at_the_top_Å": "H 1.62, C 1.97, C 2.07", "next_site_eV": 1.13, "neighbours_there_Å": "H 1.76, C 1.99, C 2.03, C 2.04", "guest_moves_Å": 0.5, "film's_largest_move_Å": 2.4}, {"top_eV": 2.67, "neighbours_at_the_top_Å": "H 1.89, H 1.97, C 2.07, C 2.17", "next_site_eV": 1.51, "neighbours_there_Å": "C 2.23", "guest_moves_Å": 5.2, "film's_largest_move_Å": 0.8, "lesser_sites_passed": 1}, {"top_eV": 2.33, "neighbours_at_the_top_Å": "C 2.03", "next_site_eV": 1.01, "neighbours_there_Å": "C 2.04", "guest_moves_Å": 3.8, "film's_largest_move_Å": 1.3, "lesser_sites_passed": 1}, {"top_eV": 1.42, "neighbours_at_the_top_Å": "C 2.04", "next_site_eV": 0.89, "neighbours_there_Å": "C 2.19", "guest_moves_Å": 1.7, "film's_largest_move_Å": 1.6, "lesser_sites_passed": 1}, {"top_eV": 1.79, "neighbours_at_the_top_Å": "H 2.09", "next_site_eV": 1.25, "neighbours_there_Å": "C 2.15, C 2.55", "guest_moves_Å": 3.7, "film's_largest_move_Å": 0.8, "lesser_sites_passed": 1}], "film's_bonds_changed_at_the_end": {"broken": {"C–H": 1, "C–C": 1}, "made": {"C–H": 1}}, "lasting_change_in_the_film_eV": -1.65}}}, "doubts": ["Some of these results are doubtful; see the notes after them."], "notes_on_the_results": {"doubts": ["At the lowest site in cell 1, in r²SCAN, r²SCAN+rVV10, PBEsol, HSE06 and DD-PBE0, much of the spin lies in the film, away from the guest.", "At the highest top in cell 1, in r²SCAN, r²SCAN+rVV10, PBEsol, HSE06 and DD-PBE0, much of the spin lies in the film, away from the guest.", "In cell 1 the guest leaves the film damaged, so a lower way probably exists, which may be a collective one.", "At the highest top in cell 2, in r²SCAN, r²SCAN+rVV10, PBEsol, HSE06 and DD-PBE0, much of the spin lies in the film, away from the guest."]}, "run_times": ["further relaxations at one charge, in r²SCAN at the searches' cutoff, in our DFT code, 2 runs (151 atoms): 114 to 131 s each on one H100.", "a stretch of the search for hops, in r²SCAN at the searches' cutoff, in our DFT code, 3 runs (151 atoms): 583 to 1,660 s each on one H100.", "bands that could complete a lower chain, in r²SCAN at the searches' cutoff, in our DFT code, 2 runs (151 atoms): 32 to 101 s each on one H100.", "single points in r²SCAN, with the search for lower states, in our DFT code, 8 runs (150 to 151 atoms): 44 to 661 s each on 8 vCPUs (AMD EPYC, Intel Xeon).", "single points in r²SCAN, then r²SCAN+rVV10, then PBEsol, with the search for lower states, in our DFT code, 4 runs (151 atoms): 128 to 555 s each on 8 vCPUs (AMD EPYC, Intel Xeon).", "single points in HSE06, then DD-PBE0, with the search for lower states, in our DFT code, 4 runs (151 atoms): 20 to 45 s each on one H100.", "relaxations of the film with the guest taken out, in r²SCAN at the searches' cutoff, in our DFT code, 2 runs (150 atoms): 137 to 314 s each on 4 vCPUs (AMD EPYC).", "searches for saddles and their ends with a learned potential, and not DFT, 2 runs (151 atoms): 500 to 646 s each on one shared H100.", "saddles from proposed paths, in r²SCAN at the searches' cutoff, in our DFT code (151 atoms): 276 s on one H100."]}